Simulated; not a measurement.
{"formula": "CsRb2YI6", "space_group": "R3", "property": "electric field gradients and quadrupole couplings", "method": {"name": "r²SCAN+rVV10", "program": "dft", "known_error": "In our tests on 74 crystals, 83 quadrupole couplings of various elements lay typically 10% from the measured ones, and within 25% four times in five, though small ones can be far off."}, "notes": ["The gradients are for atoms at rest. Vzz is the tensor's principal value of largest size. A coupling is the size of eQVzz/h, for the isotope's tabulated quadrupole moment Q (Stone, IAEA, INDC(NDS)-0833, 2021). A site's number counts its element's sites in the structure's order.", "Spin–orbit coupling is left out, which can move the gradients at and beside I. In our tests it moved some heavy elements' by next to nothing, and Bi's in Bi₂Se₃ by over half.", "The remaining notes are on the crystal's structure and ground state.", "The gap of a halide in r²SCAN+rVV10 is typically 25 to 35% too narrow, by our tests.", "With spin–orbit coupling a gap in r²SCAN+rVV10 is usually too narrow, so it needn't be nearer the real one than the gap without."], "structure": {"cell": {"a": 9.007, "c": 22.011}, "sites": [["Cs", "3a", 0, 0, 0], ["Rb", "3a", 0, 0, 0.206], ["Rb", "3a", 0, 0, 0.7269], ["Y", "3a", 0, 0, 0.5138], ["I", "9b", 0.0001, 0.7326, 0.598], ["I", "9b", 0.0735, 0.3687, 0.1042]], "relaxed_in": "r²SCAN+rVV10", "starting_structure": "a calculated one from the Alexandria database"}, "values": {"sites": {"Cs": {"Vzz_1e21_V_per_m2": 3.73, "asymmetry": 0.0, "isotope": "133Cs", "quadrupole_coupling_size_MHz": 0.309, "highest_NQR_line_MHz": 0.066}, "Rb1": {"Vzz_1e21_V_per_m2": 2.44, "asymmetry": 0.0, "isotope": "87Rb", "quadrupole_coupling_size_MHz": 7.88, "highest_NQR_line_MHz": 3.94}, "Rb2": {"Vzz_1e21_V_per_m2": 1.05, "asymmetry": 0.0, "isotope": "87Rb", "quadrupole_coupling_size_MHz": 3.39, "highest_NQR_line_MHz": 1.7}, "Y": {"Vzz_1e21_V_per_m2": -0.21, "asymmetry": 0.0}, "I1": {"Vzz_1e21_V_per_m2": 14.5, "asymmetry": 0.25, "Vzz_axis": "towards a neighbouring Y", "isotope": "127I", "quadrupole_coupling_size_MHz": 241, "highest_NQR_line_MHz": 71.3}, "I2": {"Vzz_1e21_V_per_m2": 15.3, "asymmetry": 0.25, "Vzz_axis": "towards a neighbouring Y", "isotope": "127I", "quadrupole_coupling_size_MHz": 254, "highest_NQR_line_MHz": 75.4}}}, "ground_state": {"method": "r²SCAN+rVV10", "program": "dft", "energy_above_hull_meV_per_atom": 63, "magnetic_order": "none"}, "notes_on_the_results": {"notes": ["By Löwdin's projections, I1's p orbital along the axis of Vzz holds 1.74 electrons, and the two across it 1.87 each on average; I2's p orbital along the axis of Vzz holds 1.75 electrons, and the two across it 1.88 each on average. These counts move charge from anions to cations, so they compare only between sites with like neighbours, and to about 0.03 electron. In our tests an imbalance of under 0.2 electron followed the gradient poorly."]}, "run_times": {"this_property": ["r²SCAN+rVV10 single point with electric field gradients (10 atoms, 80 k-points): 66 s on 4 vCPUs (Intel Xeon).", "r²SCAN+rVV10 single point (10 atoms, 80 k-points): 71 s on 4 vCPUs (Intel Xeon).", "Together these used 9.1 vCPU-minutes."]}}